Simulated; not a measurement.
{"formula": "Rb2LiFeF6", "space_group": "Fm-3m", "property": "relaxed structure and formation energy", "method": {"name": "r²SCAN+U (U = 2.5 eV on Fe)", "program": "dft", "known_error": "On oxides and halides with a U in our tests, it missed measured formation enthalpies by 0.03 eV per atom and volumes by 1% on average. Its competing phases and elements may have used any of our builds. Put on one zero, their energies agreed within 0.13 meV per atom in nine of ten, but about one magnetic run in fifty ended in another state."}, "notes": ["A learned potential took the relaxation's first steps, and DFT finished it. No distortion of lower symmetry was looked for, except any that an order of spins or orbitals brings, so the crystal may be unstable against one.", "The hull is built from a list of measured and predicted phases of these elements, in the same method. Most of those were relaxed by a learned potential and then loosely by DFT, which in a few left the potential's cell as it was.", "The energies of the metals with a U, and of O₂, F₂ and Cl₂, each have a shift that is fitted to measured formation enthalpies.", "In our tests on fluorides of Cr and Co, the method favoured the metal's higher valence by about 0.2 eV per metal atom, which bears on the energy above the hull.", "The formation energy is relative to bcc Rb, bcc Li, Fe's fitted energy and F₂'s fitted energy.", "Its gap is called direct or indirect in the zone of the magnetic cell, which is twice as large as the crystal's primitive cell and folds its bands.", "In our tests on five chlorides and bromides, the gap in r²SCAN with a U was up to 1.5 eV too narrow. We have tested no fluoride, whose gap may be several eV too narrow.", "r²SCAN+U can choose the wrong magnetic order, or give one to a crystal that really has none."], "values": {"formation_energy_eV_per_atom": -2.977, "energy_above_hull_meV_per_atom": 0, "band_gap_eV": 3.82, "gap_is_direct": true, "least_direct_gap_eV": 3.82, "density_g_per_cm3": 4.19, "volume_Å3_per_atom": 13.79, "magnetic_order": "antiferromagnetic", "kind_of_order_is_decided_in_this_method": true, "net_moment_μB_per_formula_unit": 0.0, "dimensions_of_bonding": 3, "is_polar": false, "nearest_neighbours_Å": {"Fe–F": 1.96, "Li–F": 2.14, "Rb–F": 2.9}, "neighbours": {"Rb": "12 F at 2.90 Å [RbF₁₂ cuboctahedron]", "Li": "6 F at 2.14 Å [LiF₆ octahedron]", "Fe": "6 F at 1.96 Å [FeF₆ octahedron]", "F": "1 Fe at 1.96 Å, 1 Li at 2.14 Å and 4 Rb at 2.90 Å"}, "shortest_distances_of_other_pairs_Å": {"Rb–Li": 3.55, "Rb–Fe": 3.55}, "lowest_mixture_of_other_formulas": [{"formula": "Rb2FeF5", "space_group": "Pnma", "share_of_atoms": 0.8, "formation_energy_eV_per_atom": -2.917, "structure_is_from": "the Materials Project"}, {"formula": "LiF", "space_group": "Fm-3m", "share_of_atoms": 0.2, "formation_energy_eV_per_atom": -3.182, "structure_is_from": "the Materials Project"}], "energy_above_that_mixture_meV_per_atom": -7}, "measured": ["Measured on Rb2LiFeF6 (R-3m): volume 14.37 Å³/atom (diffraction)."], "structure": {"cell": {"a": 8.202}, "sites": [["Rb", "8c", 0.25, 0.25, 0.25], ["Li", "4a", 0, 0, 0], ["Fe", "4b", 0.5, 0.5, 0.5], ["F", "24e", 0.2614, 0, 0]], "relaxed_in": "r²SCAN+U (U = 2.5 eV on Fe)", "before_relaxation": {"source": "a calculated one from the Materials Cloud three-dimensional crystals database, as copied in the data set Massive Atomic Diversity", "space_group": "Fm-3m", "cell": {"a": 8.191}, "sites": [["Rb", "8c", 0.25, 0.25, 0.25], ["Li", "4a", 0, 0, 0], ["Fe", "4b", 0.5, 0.5, 0.5], ["F", "24e", 0.2608, 0, 0]]}}, "notes_on_the_results": {"notes": ["Through its 6 F, Li shares corners with 6 Fe. Through its 6 F, Fe shares corners with 6 Li. That count leaves out Rb.", "Another structure of this formula, one from the Materials Project in space group R-3m, lies 2 meV per atom below the crystal, which counts as a tie, and its volume is about 3% larger.", "Occupations of the d shells' natural orbitals, out of 1 for each spin, with U = 2.5 eV on Fe: Fe, majority 1.00 × 3, 0.99 × 2 and minority 0.20 × 2, 0.08 × 3."]}, "run_times": {"relaxation_and_ground_state": ["r²SCAN+U single point, 7 runs (spin-polarised): from 7 s (10 atoms, 4×4×4 k-mesh, light settings) to 10 s (10 atoms, 432 k-points) on 4 vCPUs (AMD EPYC), summing to 62 s.", "r²SCAN+U single point (20 atoms, 216 k-points, spin-polarised): 9 s on 16 vCPUs (AMD EPYC).", "r²SCAN+U relaxation (10 atoms, 4×4×4 k-mesh, spin-polarised, 5 steps): 13 s on 4 vCPUs (AMD EPYC).", "r²SCAN+U single point (10 atoms, 4×4×4 k-mesh, light settings): 4 s on 4 vCPUs (AMD EPYC).", "r²SCAN+U single point with band energies, 2 runs (20 atoms, 216 k-points, spin-polarised): 11 s (bands at 21 k-points) and 20 s (bands at 65 k-points) on 16 vCPUs (AMD EPYC).", "Together these used 16 vCPU-minutes."]}}